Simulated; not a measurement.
{"formula": "Ba7Al13", "space_group": "P-3m1", "property": "electric field gradients and quadrupole couplings", "method": {"name": "r²SCAN", "program": "dft", "known_error": "In our tests on 74 crystals, 83 quadrupole couplings of various elements lay typically 10% from the measured ones, and within 25% four times in five, though small ones can be far off."}, "notes": ["The gradients are for atoms at rest. Vzz is the tensor's principal value of largest size. A coupling is the size of eQVzz/h, for the isotope's tabulated quadrupole moment Q (Stone, IAEA, INDC(NDS)-0833, 2021). A site's number counts its element's sites in the structure's order."], "caution": "Some of these results are doubtful; see the notes after them.", "values": {"sites": {"Ba1": {"Vzz_1e21_V_per_m2": -5.25, "asymmetry": 0.0, "isotope": "137Ba", "quadrupole_coupling_size_MHz": 30.0, "highest_NQR_line_MHz": 15.0}, "Ba2": {"Vzz_1e21_V_per_m2": null}, "Ba3": {"Vzz_1e21_V_per_m2": 3.7, "asymmetry": 0.0, "isotope": "137Ba", "quadrupole_coupling_size_MHz": 21.1, "highest_NQR_line_MHz": 10.5}, "Ba4": {"Vzz_1e21_V_per_m2": 1.96, "asymmetry": 0.0, "isotope": "137Ba", "quadrupole_coupling_size_MHz": 11.2, "highest_NQR_line_MHz": 5.6}, "Al1": {"Vzz_1e21_V_per_m2": 0.64, "asymmetry": 0.0, "Vzz_axis": "along c", "isotope": "27Al", "quadrupole_coupling_size_MHz": 2.26, "highest_NQR_line_MHz": 0.677}, "Al2": {"Vzz_1e21_V_per_m2": -0.75, "asymmetry": 0.0, "Vzz_axis": "along c", "isotope": "27Al", "quadrupole_coupling_size_MHz": 2.67, "highest_NQR_line_MHz": 0.8}, "Al3": {"Vzz_1e21_V_per_m2": 1.45, "asymmetry": 0.65, "Vzz_axis": "towards a neighbouring Al", "isotope": "27Al", "quadrupole_coupling_size_MHz": 5.14, "highest_NQR_line_MHz": 1.44}, "Al4": {"Vzz_1e21_V_per_m2": 1.38, "asymmetry": 0.77, "Vzz_axis": "at 70° to its shortest bond (to Al)", "isotope": "27Al", "quadrupole_coupling_size_MHz": 4.9, "highest_NQR_line_MHz": 1.35}}}, "structure": {"cell": {"a": 6.039, "c": 17.274}, "sites": [["Ba", "1a", 0, 0, 0], ["Ba", "2c", 0, 0, 0.3929], ["Ba", "2d", "1/3", "2/3", 0.1084], ["Ba", "2d", "1/3", "2/3", 0.322], ["Al", "2d", "1/3", "2/3", 0.6538], ["Al", "2d", "1/3", "2/3", 0.9009], ["Al", "3f", 0.5, 0, 0.5], ["Al", "6i", 0.1616, 0.8384, 0.784]], "relaxed_in": "r²SCAN", "starting_structure": "a calculated one from the Materials Project"}, "ground_state": {"method": "r²SCAN", "program": "dft", "energy_above_hull_meV_per_atom": 30, "magnetic_order": "none"}, "notes_on_the_results": {"notes": ["In 10²¹ V/m², Vzz comes out as +0.37 (asymmetry 0.00) at Ba2. That isn't given as a value, since it changes much with the k-points.", "At Al1, a coarser mesh of k-points changes the gradient by 10%.", "At Al2, a coarser mesh of k-points changes the gradient by 6%.", "By Löwdin's projections, Al2's p orbital along the axis of Vzz holds 0.81 electrons, and the two across it 0.73 each on average; Al3's p orbital along the axis of Vzz holds 0.60 electrons, and the two across it 0.70 each on average; Al4's p orbital along the axis of Vzz holds 0.64 electrons, and the two across it 0.73 each on average. These counts move charge from anions to cations, so they compare only between sites with like neighbours, and to about 0.03 electron. In our tests an imbalance of under 0.2 electron followed the gradient poorly.", "At Ba1, Ba3 and Ba4, a coarser mesh of k-points may change the gradient by up to a quarter, or by 0.04 × 10²¹ V/m² where it is small."]}, "run_times": {"this_property": ["r²SCAN single point with electric field gradients, 2 runs (20 atoms): 8 s (192 k-points) and 12 s (432 k-points) on 16 vCPUs (AMD EPYC).", "r²SCAN single point (20 atoms, 192 k-points): 9 s on 16 vCPUs (AMD EPYC).", "Together these used 7.7 vCPU-minutes."]}}